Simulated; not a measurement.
{"formula": "ScNbO4", "space_group": "Pnc2", "property": "point defect", "of": {"defect": "N on O's site", "site": ["O", "4c", 0.337, 0.7397, 0.5658]}, "method": {"name": "HSE06 supercell at one k-point, with the atoms held where r²SCAN left them after a search in PBEsol, and corrected for its size", "program": "VASP 6.6.1, with our DFT code for the band gap and the permittivities, and pydefect 0.10.1 for the correction"}, "notes": ["In such a compound of Nb, HSE06's gap may be too wide as well as too narrow, and the levels' depths err with it.", "The remaining notes are on the crystal's structure and ground state.", "In a wide-gap oxide of Ti, V, Nb, Ta, Mo or W, the gap in r²SCAN is typically 0 to 15% below the measured edge of absorption, by our tests."], "caution": "Some of these results are doubtful; see the notes after them.", "structure": {"cell": {"a": 5.104, "b": 4.813, "c": 5.705}, "sites": [["Sc", "2a", 0, 0, 0], ["Nb", "2b", 0.5, 0, 0.3667], ["O", "4c", 0.189, 0.2115, 0.2853], ["O", "4c", 0.337, 0.7397, 0.5658]], "relaxed_in": "r²SCAN", "starting_structure": "a calculated one from the Alexandria database"}, "values": {"host_band_gap_eV": 4.92, "stable_charges": [3, -1], "further_charges_may_be_stable": true, "transition_levels": [{"charges": "+3/-1", "above_valence_band_eV": 1.94, "below_conduction_band_eV": 2.97}]}, "ground_state": {"method": "r²SCAN", "program": "our DFT code", "energy_above_hull_meV_per_atom": 14, "magnetic_order": "none"}, "notes_on_the_results": {"notes": ["Charges from +3 to −1 were calculated, in a supercell of 96 atoms whose images lie 11.2 Å apart. There, at one mean-value k-point, away from Γ, VASP relaxed 20 defect structures with PBEsol, and then, with r²SCAN, the best at each charge that the defect held. A relaxation stops, often at its first step in the second functional, once it is predicted to gain under 4 meV more in the first or 8 meV in the second, and that gain is counted. One that runs out of steps may have up to 50 meV left. The size correction (after Kumagai and Oba) uses a static permittivity of 18 to 29 by axis. Of two sites it is on the one that is lowest at a charge of −1, by 0.49 eV in PBEsol. Its other charges were started only there, and on another site its levels may differ.", "VASP then ran HSE06 on five of the defect's structures and on the perfect cell, with the atoms held. Those are the states that were stable in r²SCAN or might become so, and the hybrid hasn't tested any other charge. The valence-band top is the perfect cell's highest level, moved by r²SCAN's step from its k-point to the true top, and the gap of 4.9 eV is HSE06's by our DFT code.", "As the Fermi level rises through the gap, the defect's charge goes from +3 to −1. (+3/−1) lies 1.94 eV above the valence-band top and 2.97 eV below the conduction-band bottom. It takes more than one electron at once (negative U), and there the charge +2 lies 0.34 eV higher, +1 lies 0.52 eV higher and 0 lies 0.24 eV higher.", "Counting from the valence-band top, the study from r²SCAN's energies, in the same gap, has (+3/−1) at 1.85 eV.", "At a charge of −1, it has 2 Nb at 1.87 to 2.06 Å and 1 Sc at 2.11 Å, where O had 2 Nb at 1.88 to 2.23 Å and 1 Sc at 2.11 Å. At a charge of +3, it has 2 O at 1.42 to 1.45 Å, where O had 2 Nb at 1.88 to 2.23 Å and 1 Sc at 2.11 Å (of which 1 Sc is now 2.68 Å away and 2 Nb are now 2.12 to 3.56 Å away), and lies 1.4 Å off the site.", "No charge more positive than +3 was calculated, though it may reach one, so a level may be missing. Only the nearest neighbours are listed, so longer bonds may be left out.", "The remaining notes are on the crystal's structure and ground state.", "The crystal lies 14 meV per atom above another structure of this formula, one from the Materials Project in space group P2/c."], "on_the_method": {"known_error": "Only two deep acceptors' levels were checked, which were 0.06 and 0.13 eV deeper than measured."}}, "run_times": {"this_property": ["Our DFT code, r²SCAN single point (12 atoms, 72 k-points): 8 s on 4 vCPUs (AMD EPYC).", "Our DFT code, HSE06 single point with band energies (12 atoms, 36 k-points, bands at 2 k-points): 35 s on 16 vCPUs (AMD EPYC).", "Our DFT code, r²SCAN single point with band energies (12 atoms, 128 k-points, bands at 4 k-points): 10 s on 4 vCPUs (AMD EPYC).", "Our DFT code, r²SCAN DFPT Γ-point phonons, permittivity and Born charges with their ground state (12 atoms, 72 k-points, further k-points of its own for the field's response): 21 s on 16 vCPUs (AMD EPYC).", "pydefect, finite-size charge corrections, 25 runs: 2 to 4 s each on 4 vCPUs, summing to 62 s.", "Its runs, timed or not, include those on the perfect crystal, and the semilocal search for the defect's structures."]}}